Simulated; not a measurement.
{"formula": "C8H17Cl4N3O4Sn", "space_group": "Ima2", "property": "spin–orbit splittings at the band edges", "method": {"name": "r²SCAN with spin–orbit coupling", "program": "dft", "known_error": "In our tests on 11 semiconductors with no atom heavier than tellurium, r²SCAN's split-off energies were typically 5% under the measured ones (in Carrier and Wei, arXiv:cond-mat/0403409), while its gaps are usually too narrow, and its spin splittings have had only one test against measurement (Sakano et al., arXiv:1205.3005)."}, "notes": ["The bands, and so the gap, were made self-consistent with spin–orbit coupling, with no atom moved.", "Coordinates of k are in the reciprocal axes of the conventional cell.", "The remaining notes are on the crystal's structure and ground state.", "In a crystal of molecules, the gap in r²SCAN+rVV10 was typically 35 to 45% narrower than by G₀W₀ in our tests."], "values": {"r²SCAN_gap_without_the_coupling_eV": 4.11, "r²SCAN_gap_with_the_coupling_eV": 4.11, "valence_top_at": "near k = (0.33, 0.5, 0)", "conduction_bottom_at": "near k = (0, 0.25, 0)", "valence_spin_splitting_meV": 3, "valence_spin_splitting_coefficient_α_eV_Å": "under 0.05", "conduction_spin_splitting_meV": 0}, "structure": {"cell": {"a": 13.884, "b": 9.837, "c": 11.836}, "sites": [["N", "4b", 0.25, 0.0985, 0], ["N", "8c", 0.0731, 0.6025, 0.0566], ["H", "4b", 0.25, 0.2013, 0.0178], ["H", "8c", 0.0454, 0.1421, 0.4526], ["H", "8c", 0.0456, 0.1424, 0.6605], ["H", "8c", 0.0598, 0.5949, 0.2347], ["H", "8c", 0.0604, 0.5945, 0.8795], ["H", "8c", 0.0948, 0.703, 0.057], ["H", "8c", 0.1051, 0.137, 0.9593], ["H", "8c", 0.1358, 0.5429, 0.0573], ["H", "8c", 0.1713, 0.0628, 0.8486], ["Sn", "4b", 0.25, 0.513, 0.6659], ["C", "8c", 0.016, 0.5734, 0.1604], ["C", "8c", 0.016, 0.5732, 0.953], ["C", "8c", 0.1192, 0.5748, 0.4758], ["C", "8c", 0.1606, 0.0618, 0.94], ["O", "8c", 0.0588, 0.6315, 0.4175], ["O", "8c", 0.1487, 0.6253, 0.5715], ["Cl", "4b", 0.25, 0.0878, 0.5768], ["Cl", "4b", 0.25, 0.6855, 0.8066], ["Cl", "8c", 0.1221, 0.1268, 0.2347]], "relaxed_in": "r²SCAN+rVV10", "starting_structure": "a measured one from the Crystallography Open Database"}, "ground_state": {"method": "r²SCAN+rVV10", "program": "dft", "energy_above_hull_meV_per_atom": 160, "magnetic_order": "none"}, "notes_on_the_results": {"notes": ["Without the coupling, neither edge is a threefold level that lies clear of the other bands, so no split-off energy is given.", "Spins at the valence edge: the band's two branches lie 2.9 meV apart. The edge lies 0.075 Å⁻¹ from the zone-boundary point k = (0.5, 0.5, 0), where time reversal makes them meet, and 1.2 meV higher than the band there. Near that point they have no splitting that is linear in k, or one with a coefficient under 0.05 eV Å. The fit gives about 0.021, which is too small to be resolved here.", "Spins at the conduction edge: the band's two branches lie within 1 meV of each other. The edge lies 0.160 Å⁻¹ from Γ, where time reversal makes them meet, and 16 meV lower than the band there. That is more than the splitting, so the edge has been moved by something else, and no linear coefficient describes it."]}, "run_times": {"this_property": ["r²SCAN single point, 2 runs (74 atoms): 7 s (16 k-points) and 16 s (48 k-points) on 16 vCPUs (AMD EPYC).", "r²SCAN single point with band energies, 2 runs (74 atoms, 16 k-points): 39 s (bands at 28 k-points) and 56 s (bands at 39 k-points) on 16 vCPUs.", "r²SCAN+SOC single point with band energies (74 atoms, 16 k-points, with a search for the band edges over many further k-points): 4.7 min on 16 vCPUs (Intel Xeon).", "Together these used 1.8 vCPU-hours."]}}